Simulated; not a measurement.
{"formula": "PdCu2Ga2", "space_group": "C2/m", "property": "orbital make-up of the electronic states", "method": {"name": "r²SCAN, with Löwdin's projections of the states", "program": "our DFT code", "known_error": "In our tests on 61 crystals, our DFT code and VASP agreed within 0.05 eV on a centre and 1 point on a share nine times in ten, but another choice of orbitals often changes a share by 10 to 60% of itself, and typically moves a centre by 0.1 eV, or by 0.3 for an early metal's d and 0.7 for a metal's p."}, "notes": ["Our DFT code projects the states on free atoms' orbitals, made orthogonal by Löwdin's method, and our own script averages over energy, so counts and shares are approximate.", "A shell's centre is the mean energy of the middle 80% of its filled states, over all its element's atoms, and its marks are the means around their 10% and 90% points. Its count includes its share of the bonds, so a formally empty shell has one too.", "Energies are from the Fermi level, and states are counted down to −12 eV, or −17 for Ga 4s and Ga 4p. A shell may have gaps between its marks, so its centre is a mean and needn't be a level. Weight in a distant band can pull a mark far out, and the centre too.", "Densities of states are of both spins, and are converged to about 5%, except beside narrow peaks and in dips. Those at the Fermi level are averaged over about 0.1 eV, so beside a steep edge they take in its tail.", "The rest of the states lies in shells that aren't named, such as most elements' outer s, or in no orbital, as between the atoms. Most metals' empty p shells aren't projected on, so their neighbours' counts and shares take in part of that weight."], "values": {"filled_shells": {"Pd 4d": {"electrons_per_atom": 9.3, "centre_eV": -3.75, "lower_mark_eV": -5.6, "upper_mark_eV": -2.0}, "Cu 3d": {"electrons_per_atom": 9.7, "centre_eV": -3.41, "lower_mark_eV": -4.7, "upper_mark_eV": -2.3}, "Ga 4s": {"electrons_per_atom": 1.2, "centre_eV": -7.11, "lower_mark_eV": -10.3, "upper_mark_eV": -1.5}, "Ga 4p": {"electrons_per_atom": 2.4, "centre_eV": -4.25, "lower_mark_eV": -8.5, "upper_mark_eV": -0.8}}, "states_at_the_fermi_level_per_eV_per_atom": 0.25, "mean_states_per_eV_per_atom_in_ranges_from_the_fermi_level": {"−1.5 to 0 eV": 0.3, "−0.3 to 0 eV": 0.26, "0 to 0.3 eV": 0.24, "0 to 1.5 eV": 0.27}, "shares_at_the_fermi_level_percent": {"Ga 4p": 50, "Cu 3d": 14, "Pd 4d": 12, "Ga 4s": 10, "the rest": 15}, "states_at_the_fermi_level_per_eV_per_atom_of_its_element": {"Pd 4d": 0.15, "Cu 3d": 0.086, "Ga 4s": 0.061, "Ga 4p": 0.31}}, "structure": {"cell": {"a": 8.27, "b": 3.507, "c": 6.162, "beta": 131.21}, "sites": [["Pd", "2a", 0, 0, 0], ["Cu", "4i", 0.3965, 0, 0.5919], ["Ga", "4i", 0.1931, 0, 0.7784]], "relaxed_in": "r²SCAN", "starting_structure": "a calculated one from the Alexandria database"}, "ground_state": {"method": "r²SCAN", "program": "our DFT code", "energy_above_hull_meV_per_atom": 64, "magnetic_order": "none"}, "notes_on_the_results": {"notes": ["Within 1.5 eV of the Fermi level the density of states, per eV and atom and averaged over about 0.1 eV, is highest (0.45) at the lower end of that range. Within 1.5 eV of the Fermi level it is lowest (0.24) at +0.75 eV."]}, "run_times": {"this_property": ["Our DFT code, r²SCAN single point with density of states (5 atoms, 12×12×12 k-mesh, 21×21×21 k-mesh for the density of states): 39 s on 16 vCPUs (AMD EPYC)."]}}